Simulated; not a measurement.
{"material": "amorphous Ta₅₄Si₁₈Hf₁₇Al₁₁ oxide", "family": "optical oxide films and glasses", "design": {"base": "Ta", "second": "Al", "second_percent": 11, "third": "Si", "third_percent": 18, "fourth": "Hf", "fourth_percent": 17}, "nominal_atomic_percent": {"Al": 3.42, "Hf": 5.29, "O": 68.9, "Si": 5.6, "Ta": 16.8}, "method": "One cell of this glass, which learned potentials quenched from the melt and DFT then relaxed. One cell's values scatter about the glass's. Springs kept the hot anions from pairing. So fast a quench leaves more disorder than a real glass has, and the composition may really crystallise or unmix. VASP then calculated the cells in r²SCAN+rVV10 at one k-point, without spin. A cell counts as relaxed if no force is over 0.15 eV/Å. A learned potential proposes how the ions follow a strain or a field, and directions in which it slides are pinned. That can leave one cell's modulus a fifth too high. The moduli are Voigt's averages, an upper bound. Neighbours are counted within 1.32 times the cation's usual distance to its three nearest anions, and their means are over the cations. The mean bond length averages each kind of bond's median. The formation energy is from the elements' crystals and molecules, whose runs had their own cutoff and k-meshes, with no correction. The electrons' responses are plain r²SCAN's. The spectrum is of independent electrons on a finer mesh, with the empty bands raised by HSE06's shift. Tauc's line is fitted where α is 30,000 to 200,000 per cm, and no gap is given where it ends well below the cells' lowest transitions. The index is at 633 nm, from ε∞ in a finite field, with that spectrum's dispersion.", "check_against_measurements": {"summary": "Against measurements on dense films and bulk glasses of oxides and oxynitrides, this method's mean error, and its root-mean-square error in a change, were: density 1% low and 5% (45 cases); Young's modulus 18% low and 21% (29 cases); index 1% high and 3% (34 cases); dielectric constant κ 3% low and 37% (76 cases); Tauc gap 13% low and 23% (31 cases, and 1 with no value). Over amorphous materials of all sorts, they were 1% high and 2% for 50 bond lengths, and 1% high and 13% for 53 coordination numbers. No formation energy or thermal conductivity was compared.", "properties": {"density": {"bar": "met", "least_change_taken_as_resolved": "12%"}, "Young's modulus": {"bar": "missed, with an error in a change of 21% (23% among films), against a bar of 11% and 64% for predicting no change", "least_change_taken_as_resolved": "26%"}, "refractive index": {"bar": "missed, with an error in a change of 4.1% among films, against a bar of 3.5% and 19% for predicting no change", "least_change_taken_as_resolved": "7%"}, "dielectric constant κ": {"bar": "missed, with an error in a change of 37% (45% among films), against a bar of 15% and 90% for predicting no change", "least_change_taken_as_resolved": "57%"}, "Tauc gap": {"bar": "missed, with an error in a change of 23%, against a bar of 9% and 39% for predicting no change", "least_change_taken_as_resolved": "26%"}, "mean bond length": {"bar": "missed, with an error in a change of 2.7% among films, against a bar of 2% and 22% for predicting no change", "least_change_taken_as_resolved": "4%"}, "mean coordination number": {"bar": "missed, with an error in a change of 13% (15% among films), against a bar of 10% and 69% for predicting no change", "least_change_taken_as_resolved": "17%"}}}, "atoms_in_the_cell": {"Al": 4, "Hf": 5, "O": 66, "Si": 5, "Ta": 16}, "density_g_per_cm3": 6.436, "youngs_modulus_gpa": 81.409, "mean_coordination": 5.233, "mean_bond_length_angstrom": 1.909, "formation_energy_ev_per_atom": -3.115, "static_dielectric_constant": 10.605, "refractive_index": 1.913, "tauc_gap_ev": 4.911, "bulk_modulus_gpa": 55.314, "shear_modulus_gpa": 32.441, "electronic_dielectric_constant": 3.543, "hse06_gap_between_levels_at_gamma_ev": 4.781, "failures": [], "structure_from_the_learned_potential": {"cubic_cell_side_angstrom": 11.083, "positions_angstrom": {"Al": [[11.056, 0.454, 2.734], [10.366, 3.402, 8.789], [10.592, 7.926, 6.583], [8.249, 4.313, 4.888]], "Hf": [[0.175, 0.913, 10.591], [6.106, 0.838, 9.958], [6.141, 5.952, 9.933], [5.465, 0.266, 2.256], [4.019, 4.934, 1.386]], "O": [[1.23, 3.872, 4.988], [10.122, 1.648, 8.899], [1.176, 10.246, 3.055], [4.697, 1.942, 7.568], [6.574, 5.089, 8.192], [7.757, 8.467, 1.357], [5.698, 6.852, 4.704], [2.438, 1.07, 7.938], [5.5, 6.703, 1.091], [4.468, 7.019, 8.772], [7.148, 10.21, 8.957], [1.927, 7.702, 10.026], [1.839, 6.284, 7.879], [4.537, 4.592, 3.522], [7.413, 0.825, 2.207], [6.397, 8.15, 7.23], [9.799, 4.044, 4.339], [4.841, 2.36, 10.157], [9.953, 0.602, 1.214], [3.781, 0.749, 1.321], [11.005, 3.314, 10.512], [7.262, 1.563, 8.203], [9.957, 10.399, 9.847], [7.991, 5.776, 6.037], [0.058, 1.785, 3.833], [5.209, 9.355, 2.45], [3.145, 8.21, 4.384], [4.523, 8.859, 10.581], [2.875, 3.291, 1.402], [8.223, 5.923, 2.482], [10.94, 6.27, 6.094], [5.506, 3.217, 5.551], [2.781, 10.962, 5.443], [7.128, 9.282, 4.644], [1.298, 10.422, 10.228], [2.027, 5.405, 0.051], [1.131, 1.239, 1.392], [4.725, 10.858, 8.939], [8.997, 8.39, 5.94], [9.141, 4.568, 8.41], [10.289, 5.784, 0.791], [2.939, 5.687, 5.627], [3.087, 6.303, 2.541], [2.97, 4.19, 8.61], [7.707, 0.944, 5.321], [6.669, 7.855, 9.948], [10.478, 8.281, 0.317], [7.075, 3.871, 3.659], [10.093, 7.888, 3.132], [4.374, 5.178, 10.466], [9.746, 10.671, 3.803], [3.89, 9.24, 7.426], [7.667, 5.148, 10.938], [10.762, 8.25, 8.296], [8.746, 2.929, 1.421], [5.15, 1.903, 3.391], [5.807, 3.902, 1.398], [6.041, 10.679, 0.404], [7.895, 3.397, 6.413], [5.462, 0.171, 6.099], [2.21, 1.854, 10.418], [0.594, 9.013, 5.737], [8.04, 1.21, 10.647], [0.517, 4.004, 2.491], [0.51, 3.808, 7.648], [9.293, 10.745, 6.987]], "Si": [[7.911, 4.716, 7.417], [5.512, 3.35, 3.932], [8.479, 1.321, 1.143], [0.105, 3.358, 3.952], [2.621, 1.761, 0.971]], "Ta": [[8.755, 0.153, 8.689], [2.889, 6.152, 9.39], [7.58, 4.416, 1.56], [6.417, 1.811, 6.463], [7.129, 7.662, 5.682], [3.395, 2.448, 8.935], [3.816, 0.015, 7.078], [3.861, 6.417, 4.243], [5.892, 8.535, 0.899], [0.513, 4.549, 0.742], [8.634, 10.361, 5.167], [5.286, 8.923, 8.863], [1.889, 9.572, 4.589], [9.323, 7.392, 1.66], [1.191, 5.077, 6.476], [0.385, 8.791, 9.934]]}}, "structure_relaxed_by_dft": {"cubic_cell_side_angstrom": 10.952, "positions_angstrom": {"Al": [[0.052, 0.376, 2.671], [10.328, 3.395, 8.878], [10.469, 7.673, 6.574], [8.154, 4.214, 4.743]], "Hf": [[0.168, 0.882, 10.441], [5.712, 0.978, 10.013], [6.136, 5.941, 9.781], [5.431, 0.205, 2.255], [4.012, 4.891, 1.22]], "O": [[1.121, 3.582, 5.327], [9.915, 1.686, 8.875], [1.124, 9.937, 2.92], [4.339, 1.981, 7.225], [6.624, 5.041, 8.091], [7.703, 8.304, 1.493], [5.629, 6.715, 4.606], [2.169, 1.072, 7.708], [5.506, 6.531, 1.037], [4.534, 7.0, 8.621], [6.887, 10.165, 8.905], [1.908, 7.66, 9.983], [1.843, 6.555, 7.693], [4.466, 4.498, 3.332], [7.341, 0.789, 2.285], [6.334, 8.098, 7.142], [9.687, 3.784, 4.25], [4.493, 2.549, 9.69], [9.865, 0.63, 1.221], [4.104, 0.974, 0.829], [10.809, 3.236, 10.639], [6.9, 1.648, 8.218], [9.725, 10.278, 9.799], [7.954, 5.675, 5.894], [0.322, 1.695, 3.721], [5.088, 9.201, 2.443], [3.117, 8.078, 4.318], [4.444, 8.752, 10.476], [2.76, 3.27, 1.27], [8.147, 5.8, 2.626], [10.853, 5.976, 6.212], [5.405, 3.26, 5.462], [2.708, 10.803, 5.256], [7.056, 9.174, 4.553], [1.259, 10.287, 9.944], [2.011, 5.277, 10.832], [1.326, 1.03, 1.292], [4.526, 10.85, 8.867], [8.902, 8.26, 5.914], [9.213, 4.525, 8.218], [10.31, 5.683, 1.012], [2.836, 5.543, 5.413], [3.053, 6.253, 2.353], [3.128, 4.485, 7.961], [7.523, 0.947, 5.233], [6.655, 7.851, 9.894], [10.367, 8.21, 0.466], [6.954, 3.729, 3.538], [10.074, 7.756, 3.302], [4.342, 5.13, 10.19], [9.682, 10.598, 3.821], [3.757, 9.143, 7.393], [7.715, 5.203, 10.811], [10.496, 8.018, 8.296], [8.653, 2.913, 1.44], [4.941, 1.812, 3.36], [5.764, 3.753, 1.19], [6.071, 10.458, 0.453], [7.817, 3.307, 6.314], [5.37, 0.116, 6.127], [2.076, 1.902, 10.129], [0.589, 8.806, 5.777], [7.792, 1.237, 10.587], [0.788, 4.085, 2.736], [0.91, 3.638, 8.081], [9.022, 10.68, 7.016]], "Si": [[7.929, 4.642, 7.279], [5.392, 3.266, 3.847], [8.367, 1.315, 1.179], [0.215, 3.239, 4.027], [2.679, 1.753, 0.727]], "Ta": [[8.486, 0.233, 8.728], [2.898, 6.223, 9.188], [7.494, 4.391, 1.522], [6.241, 1.815, 6.415], [7.054, 7.56, 5.595], [3.029, 2.641, 8.507], [3.614, 0.032, 6.955], [3.815, 6.311, 4.082], [5.886, 8.425, 0.881], [0.677, 4.438, 0.908], [8.522, 10.272, 5.152], [5.214, 8.927, 8.759], [1.794, 9.357, 4.518], [9.297, 7.26, 1.823], [1.39, 4.939, 6.631], [0.305, 8.662, 9.858]]}}, "run_times": ["melt and quench on the learned potential PET-MAD-S 1.6 (with VASP's single points, to correct its pressure), 6 runs (96 to 103 atoms): 2,695 to 3,389 s each on 4 vCPUs (Intel Xeon).", "r²SCAN+rVV10 relaxation in VASP, 6 runs (96 to 103 atoms): 419 to 5,848 s each on 16 vCPUs (AMD EPYC, Intel Xeon).", "r²SCAN response to a field in VASP, 4 runs (96 to 103 atoms): 1,273 to 2,277 s each on 16 vCPUs (AMD EPYC, Intel Xeon).", "r²SCAN+rVV10 force constants in VASP, 4 runs (96 to 103 atoms): 698 to 986 s each on 16 vCPUs (AMD EPYC).", "r²SCAN+rVV10 elastic constants in VASP, 6 runs (96 to 103 atoms): 883 to 1,792 s each on 16 vCPUs (AMD EPYC, Intel Xeon).", "HSE06 levels in VASP, 4 runs (96 to 103 atoms): 218 to 324 s each on 16 vCPUs (AMD EPYC, Intel Xeon).", "r²SCAN optical spectrum in VASP, 4 runs (96 to 103 atoms): 579 to 1,007 s each on 16 vCPUs (AMD EPYC, Intel Xeon)."]}